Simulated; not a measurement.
{"formula": "CoSe2", "space_group": "Pa-3", "property": "sound speeds, the Debye temperature, and rough estimates of the thermal conductivity", "method": {"name": "Christoffel's equation for sound, starting from the crystal as relaxed in PBE+U (U = 3.32 eV on Co)", "program": "dft", "run_in": "PBE+U", "by_quantity": ["Debye temperature, longitudinal speed of sound, transverse speed of sound: PBE+U, from the elastic constants"], "in_general": "The elastic constants, from strained cells in the ground state's own method, give the speeds and the Debye temperature. Cahill's model gives the conductivity of a glass, and Slack's formula a rough one for the crystal, with no scattering calculated and the anharmonicity guessed from Poisson's ratio. In our test on 51 measured crystals, with r²SCAN's elastic constants, Slack's was typically off by a factor of 2.6, either way. The ground state's own program gives the stresses. Our own scripts fit the elastic constants to them, and apply the published formulas."}, "values": {"longitudinal_sound_speed_of_a_polycrystal_in_km/s": 4.35, "shear_sound_speed_of_a_polycrystal_in_km/s": 2.45, "Debye_mean_of_the_sound_speeds_in_km/s": 2.72, "highest_sound_speed_in_any_direction_in_km/s": 4.46, "lowest_sound_speed_in_any_direction_in_km/s": 2.26, "acoustic_impedance_of_a_polycrystal_in_MRayl": 29.2, "Debye_temperature_from_the_elastic_constants_in_K": 310, "least_lattice_thermal_conductivity_at_300_K_by_Cahill's_model_in_W/(m_K)": 0.7, "lattice_thermal_conductivity_at_300_K_by_Slack's_formula_in_W/(m_K)": null}, "structure": {"cell": {"a": 5.989}, "sites": [["Co", "4a", 0, 0, 0], ["Se", "8c", 0.3834, 0.3834, 0.3834]], "relaxed_in": "PBE+U (U = 3.32 eV on Co)", "starting_structure": "a measured one from the Crystallography Open Database"}, "notes_on_the_results": {"notes": ["Sound, from the elastic constants by the DFT code's PBE+U: in a polycrystal 4.35 km/s lengthwise and 2.45 in shear, from a bulk modulus of 73.0 GPa, a shear modulus of 40.3 GPa and a density of 6.71 g/cm³. Its acoustic impedance is 29.2 MRayl.", "The three waves' speeds in km/s are 4.20, 2.59 and 2.59 along a. Over all directions they range from 2.26 to 4.46.", "Debye temperature: 310 K, from a mean speed of 2.72 km/s, which is over the single crystal's directions and weights the slowest waves most.", "Cahill's model gives 0.70 W/(m K) at 300 K for the conductivity that its lattice would have as a glass, which is roughly the least that it could have.", "In PBE+U it is a metal, whose electrons carry and scatter heat, so Slack's estimate is left out."]}, "run_times": {"this_calculation": ["PBE+U relaxation in a fixed cell for the elastic constants, 2 runs (12 atoms, 12×12×12 k-mesh, spin-polarised, 4 steps): 4.0 to 4.5 min each on 32 vCPUs (AMD EPYC).", "PBE+U relaxation in a fixed cell for the elastic constants (12 atoms, 12×12×12 k-mesh, spin-polarised, 1 step): 33 s on 16 vCPUs (AMD EPYC).", "Together these used 4.6 vCPU-hours."]}}